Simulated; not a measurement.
{"formula": "Ba2WO5", "space_group": "Pnma", "property": "Raman spectrum", "method": {"name": "harmonic modes at Γ, from force constants, Born charges and Raman tensors by perturbation theory in r²SCAN, with Placzek's formula for a powder's areas at 532 nm and 300 K, off resonance", "program": "The DFT code, with our own scripts for the modes, their symmetries and their areas", "known_error": "In our tests on 40 insulators, half of 110 measured Raman lines were met within 1.4%, and nine in ten within 7%; the line of largest area was the one that is measured strongest in 8 of 10 crystals (whose spectra we took from memory), and no efficiency was set against a measured one."}, "notes": ["Strongest means of largest area. Widths aren't calculated, and a narrow line may stand taller.", "Only a few kinds of bond are examined in naming a mode's motion, so it may also stretch others.", "The values leave out spin–orbit coupling.", "The remaining notes are on the crystal's structure and ground state.", "In a wide-gap oxide of Ti, V, Nb, Ta, Mo or W, the gap in r²SCAN is typically 0 to 15% below the measured edge of absorption, by our tests."], "caution": "Some of these results are doubtful; see the notes after them.", "structure": {"cell": {"a": 7.422, "b": 5.736, "c": 11.533}, "sites": [["Ba", "4c", 0.0218, 0.25, 0.2144], ["Ba", "4c", 0.3229, 0.25, 0.9157], ["W", "4c", 0.322, 0.25, 0.5657], ["O", "4a", 0, 0, 0], ["O", "4c", 0.225, 0.25, 0.4092], ["O", "4c", 0.4734, 0.25, 0.6947], ["O", "8d", 0.1768, 0.0104, 0.6143]], "relaxed_in": "r²SCAN", "starting_structure": "a calculated one from the Materials Project"}, "values": {"lines_allowed_by_symmetry": 42, "strongest_line_cm-1": 821, "strongest_line_percent_of_area": 32, "strongest_line_efficiency_1e-9_per_cm_per_sr": 370, "total_efficiency_1e-9_per_cm_per_sr": 1200, "lines": [{"frequency_cm-1": 41, "symmetry": "B2g", "area_percent_of_strongest": null, "kinetic_energy_and_motion": "Ba 58%, O 21%, W 21%"}, {"frequency_cm-1": 55, "symmetry": "Ag", "area_percent_of_strongest": 28, "kinetic_energy_and_motion": "Ba 79%"}, {"frequency_cm-1": 71, "symmetry": "B3g", "area_percent_of_strongest": "<1", "kinetic_energy_and_motion": "Ba 79%, W 17%"}, {"frequency_cm-1": 73, "symmetry": "Ag", "area_percent_of_strongest": 7, "kinetic_energy_and_motion": "Ba 96%"}, {"frequency_cm-1": 80, "symmetry": "B2g", "area_percent_of_strongest": "<1", "kinetic_energy_and_motion": "Ba 84%"}, {"frequency_cm-1": 81, "symmetry": "B1g", "area_percent_of_strongest": 1, "kinetic_energy_and_motion": "Ba 82%"}, {"frequency_cm-1": 90, "symmetry": "B1g", "area_percent_of_strongest": 7, "kinetic_energy_and_motion": "Ba 77%, W 17%"}, {"frequency_cm-1": 99, "symmetry": "Ag", "area_percent_of_strongest": 11, "kinetic_energy_and_motion": "Ba 91%"}, {"frequency_cm-1": 100, "symmetry": "Ag", "area_percent_of_strongest": 27, "kinetic_energy_and_motion": "Ba 79%, W 16%"}, {"frequency_cm-1": 104, "symmetry": "B3g", "area_percent_of_strongest": 2, "kinetic_energy_and_motion": "Ba 93%"}, {"frequency_cm-1": 117, "symmetry": "B2g", "area_percent_of_strongest": 1, "kinetic_energy_and_motion": "Ba 66%, W 25%"}, {"frequency_cm-1": 131, "symmetry": "B2g", "area_percent_of_strongest": 2, "kinetic_energy_and_motion": "Ba 66%, W 21%"}, {"frequency_cm-1": 133, "symmetry": "Ag", "area_percent_of_strongest": "<1", "kinetic_energy_and_motion": "W 42%, O 31%, Ba 27%"}, {"frequency_cm-1": 141, "symmetry": "B2g", "area_percent_of_strongest": "<1", "kinetic_energy_and_motion": "Ba 85%"}, {"frequency_cm-1": 146, "symmetry": "B3g", "area_percent_of_strongest": "<1", "kinetic_energy_and_motion": "O 42%, W 35%, Ba 23%"}, {"frequency_cm-1": 150, "symmetry": "B1g", "area_percent_of_strongest": "<1", "kinetic_energy_and_motion": "O 41%, Ba 32%, W 27%"}, {"frequency_cm-1": 169, "symmetry": "B1g", "area_percent_of_strongest": "<1", "kinetic_energy_and_motion": "O 86%"}, {"frequency_cm-1": 176, "symmetry": "Ag", "area_percent_of_strongest": 14, "kinetic_energy_and_motion": "W 59%, Ba 26%, O 15%"}, {"frequency_cm-1": 177, "symmetry": "B2g", "area_percent_of_strongest": "<1", "kinetic_energy_and_motion": "W 50%, Ba 35%"}, {"frequency_cm-1": 183, "symmetry": "B3g", "area_percent_of_strongest": 1, "kinetic_energy_and_motion": "O 82%, W 15%"}, {"frequency_cm-1": 227, "symmetry": "B3g", "area_percent_of_strongest": 8, "kinetic_energy_and_motion": "O 99%"}, {"frequency_cm-1": 245, "symmetry": "B1g", "area_percent_of_strongest": 1, "kinetic_energy_and_motion": "O 98%"}, {"frequency_cm-1": 255, "symmetry": "B2g", "area_percent_of_strongest": "<1", "kinetic_energy_and_motion": "O 61%, W 36%"}, {"frequency_cm-1": 261, "symmetry": "Ag", "area_percent_of_strongest": 1, "kinetic_energy_and_motion": "O 70%, W 28%"}, {"frequency_cm-1": 315, "symmetry": "Ag", "area_percent_of_strongest": 15, "kinetic_energy_and_motion": "O 95%"}, {"frequency_cm-1": 320, "symmetry": "B1g", "area_percent_of_strongest": "<1", "kinetic_energy_and_motion": "O 75%, W 23%"}, {"frequency_cm-1": 328, "symmetry": "B3g", "area_percent_of_strongest": "<1", "kinetic_energy_and_motion": "O 79%, W 20%"}, {"frequency_cm-1": 330, "symmetry": "B2g", "area_percent_of_strongest": 8, "kinetic_energy_and_motion": "O 97%"}, {"frequency_cm-1": 358, "symmetry": "B3g", "area_percent_of_strongest": 23, "kinetic_energy_and_motion": "O 100%"}, {"frequency_cm-1": 364, "symmetry": "B1g", "area_percent_of_strongest": 4, "kinetic_energy_and_motion": "O 100%"}, {"frequency_cm-1": 396, "symmetry": "Ag", "area_percent_of_strongest": 17, "kinetic_energy_and_motion": "O 92%"}, {"frequency_cm-1": 408, "symmetry": "B2g", "area_percent_of_strongest": 2, "kinetic_energy_and_motion": "O 92%"}, {"frequency_cm-1": 411, "symmetry": "Ag", "area_percent_of_strongest": 7, "kinetic_energy_and_motion": "O 95%"}, {"frequency_cm-1": 435, "symmetry": "B2g", "area_percent_of_strongest": 6, "kinetic_energy_and_motion": "O 96%"}, {"frequency_cm-1": 542, "symmetry": "B2g", "area_percent_of_strongest": 3, "kinetic_energy_and_motion": "O 94%; stretches W–O"}, {"frequency_cm-1": 552, "symmetry": "Ag", "area_percent_of_strongest": 1, "kinetic_energy_and_motion": "O 94%; stretches W–O"}, {"frequency_cm-1": 664, "symmetry": "Ag", "area_percent_of_strongest": 4, "kinetic_energy_and_motion": "O 94%; stretches W–O"}, {"frequency_cm-1": 680, "symmetry": "B1g", "area_percent_of_strongest": 4, "kinetic_energy_and_motion": "O 92%; stretches W–O"}, {"frequency_cm-1": 683, "symmetry": "B3g", "area_percent_of_strongest": 2, "kinetic_energy_and_motion": "O 92%; stretches W–O"}, {"frequency_cm-1": 714, "symmetry": "B2g", "area_percent_of_strongest": 3, "kinetic_energy_and_motion": "O 93%; stretches W–O"}, {"frequency_cm-1": 821, "symmetry": "Ag", "area_percent_of_strongest": 100, "kinetic_energy_and_motion": "O 98%; stretches W–O"}, {"frequency_cm-1": 827, "symmetry": "B2g", "area_percent_of_strongest": 1, "kinetic_energy_and_motion": "O 98%; stretches W–O"}], "optical_modes_by_where_symmetry_allows_them": {"Raman": "13Ag + 8B1g + 13B2g + 8B3g", "infrared": "15B1u + 10B2u + 15B3u", "neither Raman nor infrared": "11Au"}, "mean_electronic_permittivity": 4.22}, "ground_state": {"method": "r²SCAN", "program": "dft", "energy_above_hull_meV_per_atom": 0, "magnetic_order": "none"}, "notes_on_the_results": {"notes": ["Its lines under 50 cm⁻¹ aren't counted among the strongest, in the shares or in the efficiencies. They lie close to the laser's own line, and their areas go nearly as the inverse square of an unsure frequency. As calculated, and in percent of the strongest line above 50 cm⁻¹, the area is under 1 at 41 cm⁻¹.", "In the vibration at 821 cm⁻¹, with the largest move of an atom taken as 0.1 Å, the first-order changes of length include −0.01 to +0.10 Å for W–O (1.83 to 2.09 Å long, and changing most at 1.83) and −0.09 to 0.00 Å for Ba–O (2.62 to 2.98 Å long, and changing most at 2.88).", "The polar mode at 35 cm⁻¹ is so soft that a small error in the forces would move it far.", "A separate calculation of its harmonic spectrum, by frozen waves, found no imaginary mode at its own wavevectors."]}, "run_times": {"this_property": ["r²SCAN DFPT Γ-point phonons, permittivity and Born charges with their ground state (32 atoms, 16 k-points, further k-points of its own for the field's response): 1.7 min on 16 vCPUs (AMD EPYC).", "r²SCAN DFPT Γ-point phonons with their ground state (32 atoms, 80 k-points): 5.0 min on 16 vCPUs (AMD EPYC).", "r²SCAN DFPT Raman tensors and χ⁽²⁾ with their ground state (32 atoms, 18 k-points, 24-point k-mesh for the density and further k-points of its own for the field's response): 7.1 min on 16 vCPUs (AMD EPYC).", "Together these used 3.7 vCPU-hours."]}}